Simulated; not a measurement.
{"formula": "YPS", "space_group": "Pnma", "property": "point defect", "of": {"defect": "S vacancy", "site": ["S", "4c", 0.4867, 0.25, 0.6888]}, "method": {"name": "HSE06 supercell at one k-point, with the atoms held where r²SCAN left them after a search in PBEsol, and corrected for its size", "program": "VASP 6.6.1, with our DFT code for the band gap and the permittivities, and pydefect 0.10.1 for the correction", "known_error": "Seven anion vacancies' levels were 0.5 eV from measured ones on average."}, "caution": "Some of these results are doubtful; see the notes after them.", "structure": {"cell": {"a": 5.378, "b": 5.335, "c": 16.744}, "sites": [["Y", "4c", 0.0124, 0.25, 0.147], ["Y", "4c", 0.4855, 0.25, 0.8619], ["P", "8d", 0.2043, 0.5386, 0.9972], ["S", "4c", 0.0089, 0.25, 0.3162], ["S", "4c", 0.4867, 0.25, 0.6888]], "relaxed_in": "r²SCAN", "starting_structure": "a calculated one from the Materials Project"}, "values": {"host_band_gap_eV": 0.9, "stable_charges": [2, 1, 0], "further_charges_may_be_stable": true, "transition_levels": [{"charges": "+2/+1", "above_valence_band_eV": 0.75, "below_conduction_band_eV": 0.15}, {"charges": "+1/0", "above_valence_band_eV": null, "below_conduction_band_eV": null}]}, "ground_state": {"method": "r²SCAN", "program": "our DFT code", "energy_above_hull_meV_per_atom": 0, "magnetic_order": "none"}, "notes_on_the_results": {"notes": ["Charges from +2 to −2 were calculated, in a supercell of 96 atoms whose images lie 10.8 Å apart. There, at one mean-value k-point, away from Γ, VASP relaxed eleven defect structures with PBEsol, and then, with r²SCAN, the best at each charge that the defect held. A relaxation stops, often at its first step in the second functional, once it is predicted to gain under 4 meV more in the first or 8 meV in the second, and that gain is counted. One that runs out of steps may have up to 50 meV left. The size correction (after Kumagai and Oba) uses a static permittivity of 15.5 to 19.5 by axis, from our DFT code's perturbation theory with r²SCAN. That functional gives this crystal a direct gap of only 0.55 eV, so the permittivity is a rough one, from a coarse k-mesh that avoids the points of high symmetry. Of two sites it is on the one that is lowest at a charge of 0, by 0.17 eV in PBEsol. Its other charges were started only there, and on another site its levels may differ.", "VASP then ran HSE06 on three of the defect's structures and on the perfect cell, with the atoms held. Those are the states that were stable in r²SCAN or might become so, and the hybrid hasn't tested any other charge. The valence-band top is the perfect cell's highest level, moved by r²SCAN's step from its k-point to the true top, and the gap of 0.9 eV is HSE06's by our DFT code.", "As the Fermi level rises through the gap, the defect's charge goes from +2 to +1, then 0. (+2/+1) lies 0.75 eV above the valence-band top and 0.15 eV below the conduction-band bottom. (+1/0) isn't settled: at a charge of 0, a further electron may well be held like the one before it, but this method can't show by how much. It isn't known whether the defect can turn negative.", "Counting from the valence-band top, the study from r²SCAN's energies, in the same gap, has (+2/+1) at 0.76 eV; (+1/0) not settled.", "At a charge of +1, with one unpaired electron and 75% of the atoms' spin on four Y, its 5 nearest Y (at first 2.76 to 2.90 Å away) move about 0.1 Å outwards. At a charge of +2, its 5 nearest Y (at first 2.76 to 2.90 Å away) move about 0.15 Å outwards.", "These further numbers aren't settled. By HSE06's own states, at +2, +1 and 0, (+1/0) lies 0.54 eV inside the conduction band. The energy of so spread an electron depends on the cell. At its one k-point, the perfect crystal's lowest empty level lies 0.62 eV above the conduction-band bottom, and the electron gains up to 0.07 eV by exchange with itself.", "The remaining notes are on the crystal's structure and ground state.", "At its size, the gap in r²SCAN is typically 20 to 40% too narrow, by our tests, and can be under half the real one."]}, "run_times": {"this_property": ["Our DFT code, r²SCAN single point (24 atoms, 18 k-points): 8 s on 4 vCPUs (AMD EPYC 9R45).", "Our DFT code, HSE06 single point with band energies (24 atoms, 36 k-points, bands at 3 k-points): 4.9 min on 32 vCPUs (Intel Xeon).", "Our DFT code, r²SCAN single point with band energies (24 atoms, 36 k-points, bands at 4 k-points): 21 s on 4 vCPUs (Intel Xeon).", "Our DFT code, r²SCAN DFPT permittivity and Born charges with their ground state (24 atoms, 18 k-points): 3.3 min on 16 vCPUs (Intel Xeon).", "Our DFT code, r²SCAN DFPT Γ-point phonons with their ground state (24 atoms, 18 k-points): 28 min on 16 vCPUs (Intel Xeon).", "pydefect, finite-size charge corrections, 13 runs: 2 to 4 s each on 4 vCPUs, summing to 31 s.", "Its runs, timed or not, include those on the perfect crystal, and the semilocal search for the defect's structures."]}}